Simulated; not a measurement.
{"formula": "C7H11N3O2S", "space_group": "P-1", "property": "spin–orbit splittings at the band edges", "method": {"name": "r²SCAN with spin–orbit coupling", "program": "dft", "known_error": "In our tests on 11 semiconductors with no atom heavier than tellurium, r²SCAN's split-off energies were typically 5% under the measured ones (in Carrier and Wei, arXiv:cond-mat/0403409), while its gaps are usually too narrow, and its spin splittings have had only one test against measurement (Sakano et al., arXiv:1205.3005)."}, "notes": ["The bands, and so the gap, were made self-consistent with spin–orbit coupling, with no atom moved.", "The crystal has an inversion, which with time reversal keeps every level twofold, so no band's spins are split.", "Coordinates of k are in the reciprocal axes of the conventional cell.", "The remaining notes are on the crystal's structure and ground state.", "In a crystal of molecules, the gap in r²SCAN+rVV10 was typically 35 to 45% narrower than by G₀W₀ in our tests."], "values": {"r²SCAN_gap_without_the_coupling_eV": 2.34, "r²SCAN_gap_with_the_coupling_eV": 2.34, "valence_top_at": "Γ", "conduction_bottom_at": "near k = (0.5, 0.08, −0.33)", "valence_spin_splitting_meV": 0, "valence_spin_splitting_coefficient_α_eV_Å": 0, "conduction_spin_splitting_meV": 0, "conduction_spin_splitting_coefficient_α_eV_Å": 0}, "structure": {"cell": {"a": 6.404, "b": 7.398, "c": 9.786, "alpha": 96.45, "beta": 96.11, "gamma": 102.65}, "sites": [["C", "2i", 0.0539, 0.4879, 0.34], ["C", "2i", 0.1327, 0.2579, 0.7347], ["C", "2i", 0.2088, 0.3095, 0.8906], ["C", "2i", 0.2555, 0.7691, 0.3499], ["C", "2i", 0.2658, 0.4895, 0.3864], ["C", "2i", 0.3251, 0.9734, 0.3499], ["C", "2i", 0.3875, 0.2117, 0.9304], ["H", "2i", 0.0866, 0.9189, 0.0546], ["H", "2i", 0.0821, 0.1064, 0.7088], ["H", "2i", 0.269, 0.4609, 0.9151], ["H", "2i", 0.2685, 0.3066, 0.6788], ["H", "2i", 0.2755, 0.0485, 0.439], ["H", "2i", 0.2568, 1.0198, 0.257], ["H", "2i", 0.3314, 0.3746, 0.4155], ["H", "2i", 0.3335, 0.0603, 0.899], ["H", "2i", 0.4402, 0.2391, 0.042], ["H", "2i", 0.5003, 0.0137, 0.3581], ["H", "2i", 0.5266, 0.262, 0.8777], ["O", "2i", 0.0966, 0.8106, 0.6384], ["O", "2i", 0.3035, 0.6444, 0.7283], ["N", "2i", 0.0491, 0.6679, 0.3159], ["N", "2i", 0.1258, 0.6629, 0.677], ["N", "2i", 0.3887, 0.6636, 0.392], ["S", "2i", 0.0125, 0.7361, 1.005]], "relaxed_in": "r²SCAN+rVV10", "starting_structure": "a measured one from the Crystallography Open Database"}, "ground_state": {"method": "r²SCAN+rVV10", "program": "dft", "energy_above_hull_meV_per_atom": 323, "magnetic_order": "none"}, "notes_on_the_results": {"notes": ["Without the coupling, neither edge is a threefold level that lies clear of the other bands, so no split-off energy is given."]}, "run_times": {"this_property": ["r²SCAN single point, 2 runs (48 atoms): 10 s (24 k-points) and 16 s (100 k-points) on 16 vCPUs (Intel Xeon).", "r²SCAN single point with band energies, 2 runs (48 atoms, 24 k-points): 17 s (bands at 53 k-points) and 30 s (bands at 90 k-points) on 16 vCPUs (Intel Xeon).", "r²SCAN+SOC single point with band energies (48 atoms, 24 k-points, with a search for the band edges over many further k-points): 19 s on 16 vCPUs (Intel Xeon).", "Together these used 25 vCPU-minutes."]}}